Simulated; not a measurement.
{"formula": "AgAuF4", "space_group": "I4/mcm", "property": "point defect", "of": {"defect": "interstitial F"}, "method": {"name": "HSE06 supercell at one k-point, with the atoms held where r²SCAN left them after a search in PBEsol, and corrected for its size", "program": "VASP 6.6.1, with our DFT code for the band gap and the permittivities, and pydefect 0.10.1 for the correction", "known_error": "This sort of defect wasn't checked systematically, but donors' levels deeper than 0.1 eV were 0.3 eV from measured ones on average, and anion vacancies' 0.5 eV."}, "notes": ["Charges from +1 to −1 were calculated, in a supercell of 60 atoms whose images lie 10.5 Å apart. There, at one mean-value k-point, away from Γ, VASP relaxed six defect structures with PBEsol, and then, with r²SCAN, the best at each charge that the defect held. A relaxation stops, often at its first step in the second functional, once it is predicted to gain under 4 meV more in the first or 8 meV in the second, and that gain is counted. One that runs out of steps may have up to 50 meV left. The size correction (after Kumagai and Oba) uses a static permittivity of 5.6 to 6.9 by axis.", "Each charge's spin was chosen at a k-point that splits degenerate levels, and in PBEsol unless another came close there, so a higher one may be the true one. Only its likeliest places were calculated, so a lower one may have been missed. Only the nearest neighbours are listed, so longer bonds may be left out.", "The remaining notes are on the crystal's structure and ground state.", "r²SCAN puts Cu's and Ag's filled d levels too high, so such a compound's gap is typically 1 to 2 eV too narrow, and can close."], "caution": "Some of these results are doubtful; see the notes after them.", "values": {"host_band_gap_eV": 2.67, "stable_charges": [0, -1], "transition_levels": [{"charges": "0/-1", "above_valence_band_eV": 1.16, "below_conduction_band_eV": 1.5}]}, "structure": {"cell": {"a": 5.731, "c": 10.746}, "sites": [["Ag", "4a", 0, 0, 0.25], ["Au", "4d", 0, 0.5, 0], ["F", "16l", 0.1709, 0.6709, 0.1277]], "relaxed_in": "r²SCAN", "starting_structure": "a measured one from the Crystallography Open Database"}, "ground_state": {"method": "r²SCAN", "program": "our DFT code", "energy_above_hull_meV_per_atom": 0, "magnetic_order": "none"}, "notes_on_the_results": {"notes": ["VASP then ran HSE06 on three of the defect's structures and on the perfect cell, with the atoms held. Those are the states that were stable in r²SCAN or might become so, and the hybrid hasn't tested any other charge. The valence-band top is the perfect cell's highest level, moved by r²SCAN's step from its k-point to the true top, and the gap of 2.7 eV is HSE06's by our DFT code. These values leave out spin–orbit coupling, which narrows the ground state's gap by 0.03 eV.", "As the Fermi level rises through the gap, the defect's charge goes from 0 to −1. (0/−1) lies 1.16 eV above the valence-band top and 1.50 eV below the conduction-band bottom. No positive state was found to be stable in the gap.", "Counting from the valence-band top, the study from r²SCAN's energies, in the same gap, has (0/−1) at 1.52 eV.", "At a charge of −1, it has 2 Ag at 2.31 Å and 8 F at 2.75 Å. At a charge of 0, with one unpaired electron and 85% of the atoms' spin on two Ag and one F, it has 2 Ag at 2.17 to 2.26 Å.", "HSE06 often makes so wide a gap too narrow, by a few tenths of an eV or, in the widest, by over 2 eV, so levels may lie further from one edge or both than is given, and one just inside the true gap may be missed."]}, "run_times": {"this_property": ["Our DFT code, r²SCAN single point, 2 runs (12 atoms): 8 s (75 k-points) and 9 s (245 k-points) on 4 vCPUs (AMD EPYC).", "Our DFT code, HSE06 single point with band energies (12 atoms, 5×5×5 k-mesh, bands at 1 k-point): 54 s on 16 vCPUs (AMD EPYC).", "Our DFT code, r²SCAN single point with band energies (12 atoms, 5×5×5 k-mesh, bands at 4 k-points): 8 s on 4 vCPUs (AMD EPYC).", "Our DFT code, r²SCAN DFPT Γ-point phonons, permittivity and Born charges with their ground state (12 atoms, 147 k-points, further k-points of its own for the field's response): 42 s on 16 vCPUs (AMD EPYC).", "pydefect, finite-size charge corrections, 15 runs: 2 to 5 s each on 4 vCPUs, summing to 49 s.", "Its runs, timed or not, include those on the perfect crystal, and the semilocal search for the defect's structures."]}}